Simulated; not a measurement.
{"formula": "Cs2NbI2Br4", "space_group": "I4/mmm", "property": "a calculation that gave no result", "of": {"calculation": "a calculation of field gradients", "settings": {"element": "Br", "spin_orbit": false}}, "method": {"name": "a calculation of field gradients, for the crystal as relaxed in r²SCAN+rVV10", "program": "dft"}, "notes": ["The remaining notes are on the crystal's structure and ground state.", "Without a U, the gap in r²SCAN+rVV10 of a compound with moments on an open d shell can be several times too narrow.", "r²SCAN+rVV10 can choose the wrong magnetic order, or give one to a crystal that really has none."], "caution": "The crystal's structure or ground state is in some doubt; see the notes after the results.", "structure": {"cell": {"a": 7.789, "c": 10.99}, "sites": [["Cs", "4d", 0, 0.5, 0.25], ["Nb", "2a", 0, 0, 0], ["I", "4e", 0, 0, 0.2569], ["Br", "8h", 0.2339, 0.2339, 0]], "relaxed_in": "r²SCAN+rVV10", "starting_structure": "a calculated one from the Alexandria database"}, "ground_state": {"method": "r²SCAN+rVV10", "program": "dft", "energy_above_hull_meV_per_atom": 4, "magnetic_order": "ferromagnetic", "kind_of_order_is_decided_in_this_method": false}, "notes_on_the_results": {"notes": ["The electrons settled in another state when they were calculated again.", "The remaining notes are on the crystal's structure and ground state.", "The magnetic order is undecided, since the lowest states are too close to rank with confidence.", "A distortion to a lower symmetry shifts atoms by up to 0.01 Å, which is averaged out in the structure that is given."]}, "run_times": {"this_calculation": ["r²SCAN+rVV10 single point with electric field gradients, 2 runs (9 atoms, 5×5×5 k-mesh, spin-polarised): 16 to 21 s each on 16 vCPUs (AMD EPYC)."]}}